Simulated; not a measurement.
{"formula": "CoIn2Se4", "space_group": "I-4", "property": "magnetic ground state among collinear orders", "method": {"name": "r²SCAN+rVV10", "program": "dft", "known_error": "On insulators without a U in our tests, it told rightly whether a magnet has a net moment or is an antiferromagnet in 124 of 135, missed measured ordered moments by 0.4 μB on average, and gave an order to 9 of 22 that really have none. Its competing phases and elements may have used any of our builds. Put on one zero, their energies agreed within 0.13 meV per atom in nine of ten, but about one magnetic run in fifty ended in another state."}, "notes": ["The moments are spins alone, and a site's is that within a sphere whose radius is about 0.4 of its atom's shortest bond.", "Without a U, the gap in r²SCAN+rVV10 of a compound with moments on an open d shell can be several times too narrow."], "caution": "Some of these results are doubtful; see the notes after them.", "structure": {"cell": {"a": 5.678, "c": 11.494}, "sites": [["Co", "2a", 0, 0, 0], ["In", "2b", 0, 0, 0.5], ["In", "2c", 0, 0.5, 0.25], ["Se", "8g", 0.2111, 0.2591, 0.8704]], "relaxed_in": "r²SCAN+rVV10", "starting_structure": "a calculated one from the Alexandria database"}, "values": {"magnetic_order": "antiferromagnetic", "kind_of_order_is_decided_in_this_method": true, "net_moment_μB_per_formula_unit": 0.0, "site_moments_μB": {"Co": [2.35, -2.35], "Se": [0.04, -0.04]}, "list_of_orders": [{"order": "the ground state's order (spins opposed in half of the Co–Co pairs at 5.68 Å and half at 7.01 Å)", "energy_meV_per_magnetic_atom": -14.5}, {"order": "spins opposed in none of the Co–Co pairs at 5.68 Å and all at 7.01 Å", "energy_meV_per_magnetic_atom": -7.1}, {"order": "spins opposed in all of the Co–Co pairs at 5.68 Å and half at 7.01 Å", "energy_meV_per_magnetic_atom": -5.5}, {"order": "parallel spins", "energy_meV_per_magnetic_atom": 0}]}, "ground_state": {"method": "r²SCAN+rVV10", "program": "dft", "energy_above_hull_meV_per_atom": 0}, "notes_on_the_results": {"notes": ["By their coarse meshes of k-points, the list's energies can be several meV off.", "Spins are opposed in half of the Co–Co pairs at 5.68 Å and in half at 7.01 Å. The spins form alternating (101) layers, 5.1 Å apart.", "This is the lowest state found from five collinear starts. The list's distances and energies, per Co, are from rougher runs with fewer k-points, on the structure relaxed from parallel spins. With the full k-points, and relaxed only where that promised a gain, this state lies 14.1 meV per Co below parallel spins. Relaxing this order promised next to no gain, so its structure is the one to which the parallel start relaxed. The list leaves out the state without moments, which lies at +1812."]}}